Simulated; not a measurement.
{"formula": "NbRhSn", "space_group": "F-43m", "property": "Seebeck coefficient against doping and temperature", "of": {"carriers": "electrons"}, "method": {"name": "Boltzmann equation at a constant relaxation time, on r²SCAN's bands with spin–orbit coupling", "program": "The DFT code and BoltzTraP2 26.3.1", "known_error": "In our tests on 18 doped crystals with gaps under 1 eV in r²SCAN, it missed 76 measured coefficients by 24 μV/K in the median, and nine in ten by under 100."}, "notes": ["BoltzTraP2 interpolated the bands from 243 k-points that symmetry leaves distinct, and misses further points near the edges by about 2 meV.", "In an intermetallic compound of a transition metal, HSE06 can make the gap far too wide.", "Each mass is that of one parabolic band with as many electrons and the same conductivity or Seebeck coefficient. Those are of the electrons alone, and count the undoped crystal's own among them.", "While one sign of carrier conducts, the coefficient depends on how the relaxation time changes with energy, and not on its length. The second set of values has scattering in proportion to the density of states, which in doped crystals missed measurements by more, nearly always falling short, and sometimes had the wrong sign.", "The highest power factor is sought among the dopings of 10¹⁷ to 10²¹ per cm³ that give the coefficient the carriers' own sign, and leave the Fermi level within 0.5 eV of the gap.", "Doping only moves the Fermi level in the static crystal's bands, which is crude at 10²¹ per cm³. Phonon drag and polarons are left out, and whether the crystal can be so doped or so heated isn't calculated.", "The remaining notes are on the crystal's structure and ground state.", "In an intermetallic compound, boride, carbide or silicide of a transition metal, the gap in r²SCAN can be too wide as well as too narrow."], "caution": "Some of these results are doubtful; see the notes after them.", "values": {"net_doping_per_cm3": [1e+18, 1e+19, 1e+20, 1e+21], "seebeck_coefficient_microvolt_per_K": {"300 K": [-434, -241, -88, -26], "600 K": [-532, -336, -159, -56], "900 K": [-374, -395, -216, -92]}, "seebeck_coefficient_with_scattering_by_density_of_states_microvolt_per_K": {"300 K": [-375, -187, -46, 4], "600 K": [-466, -271, -96, 8], "900 K": [-457, -325, -140, -3]}, "conductivity_over_relaxation_time_1e18_per_ohm_m_s": {"300 K": [0.11, 1.1, 9.4, 55], "600 K": [0.094, 0.93, 8.5, 51], "900 K": [0.15, 0.79, 7.2, 45]}, "undoped_seebeck_coefficient_microvolt_per_K": {"600 K": -267, "900 K": -200}, "undoped_seebeck_coefficient_with_scattering_by_density_of_states_microvolt_per_K": {"600 K": -642, "900 K": -460}, "undoped_conductivity_over_relaxation_time_1e18_per_ohm_m_s": {"600 K": 0.0033, "900 K": 0.11}, "undoped_carriers_of_each_sign_per_cm3": {"600 K": 2.4e+16, "900 K": 9.9e+17}, "fermi_level_above_the_conduction_band_bottom_eV": {"300 K": [-0.07, 0.0, 0.11, 0.38], "600 K": [-0.19, -0.07, 0.08, 0.36], "900 K": [-0.31, -0.17, 0.03, 0.32]}, "conductivity_mass_in_electron_masses": {"300 K": [0.26, 0.26, 0.3, 0.51], "600 K": [0.3, 0.3, 0.33, 0.55], "900 K": [0.36, 0.36, 0.39, 0.63]}, "seebeck_mass_in_electron_masses": {"300 K": [0.63, 0.63, 0.67, 0.88], "600 K": [0.67, 0.68, 0.71, 0.94], "900 K": [0.75, 0.76, 0.79, 1.1]}, "highest_power_factor_over_relaxation_time_1e10_W_per_m_K2_s": {"300 K": 8.0, "600 K": 22, "900 K": 39}, "doping_at_that_power_factor_per_cm3": {"300 K": 4e+19, "600 K": 1e+20, "900 K": 4e+20}, "seebeck_coefficient_at_that_power_factor_microvolt_per_K": {"300 K": -138, "600 K": -137, "900 K": -131}, "gap_of_these_bands_eV": 0.85}, "structure": {"cell": {"a": 6.165}, "sites": [["Nb", "4a", 0, 0, 0], ["Rh", "4c", 0.25, 0.25, 0.25], ["Sn", "4b", 0.5, 0.5, 0.5]], "relaxed_in": "r²SCAN", "starting_structure": "a calculated one from the Open Quantum Materials Database"}, "ground_state": {"method": "r²SCAN", "program": "dft", "energy_above_hull_meV_per_atom": 0, "magnetic_order": "none"}, "notes_on_the_results": {"notes": ["The undoped crystal's own electrons and holes change the coefficient by 10 μV/K or more up to 10¹⁸ per cm³ at 900 K, and the second set's often at heavier doping and lower temperature too. Those values hang on the gap, and on giving electrons and holes the same relaxation time. HSE06 gives these bands a gap of 1.28 eV.", "The bands have a gap of 0.85 eV, against a gap of 0.88 eV without spin–orbit coupling.", "Within 0.3 eV of their bottom, the conduction bands have minima at X (3 valleys). Valleys with a barrier of under 15 meV between them count as one.", "The undoped values hang on the gap, and the coefficient above all on the assumption that electrons and holes have the same relaxation time. At 600 K they hold only for a perfect crystal, since a real one's defects can outnumber so few carriers. At 300 K the gap is too wide for the sums to give them.", "The remaining notes are on the crystal's structure and ground state.", "Learned potentials relaxed some other structures of this formula and put them higher, and DFT didn't calculate them, so one may still be lower."]}, "run_times": {"this_property": ["r²SCAN+SOC single point with band energies, 4 runs (3 atoms, 6×6×6 k-mesh): from 7 s (bands at 7 k-points) to 18 s (bands at 91 k-points) on 4 vCPUs (AMD EPYC), summing to 51 s.", "BoltzTraP2, band interpolation and Boltzmann transport (3 atoms, 12 bands, 243 irreducible k-points): 26 s on 4 vCPUs (AMD EPYC).", "BoltzTraP2, band interpolation and search for valleys (3 atoms, 12 bands, 243 irreducible k-points): 28 s on 4 vCPUs (AMD EPYC).", "Together these used 7.0 vCPU-minutes."]}}